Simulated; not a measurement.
{"formula": "BaAu3Bi", "space_group": "C2/m", "property": "optical response and colour of a metal", "method": {"name": "r²SCAN+rVV10", "program": "dft", "known_error": "In our tests on 21 metals, its reflectance near 633 nm missed the measured one by 4 percentage points in the median, but by 19 to 28 in copper, TiN and AuAl₂, and in an earlier test by 38 in VN."}, "notes": ["The spectrum is that of independent particles, without local fields or spin–orbit coupling. The free electrons' damping isn't calculated, but taken as 0.1 eV. The transitions between bands are smeared by 0.1 eV, and their lifetimes, which would smooth peaks and dips, are left out.", "A reflectance is a flat surface's at normal incidence, and the colour is that of its mirror reflection in daylight. They and ε are means over polarisations. The film is free-standing and has that mean ε, and the sunlight is AM1.5G. The sphere is far smaller than the wavelength, and a value for a range is a mean over photon energy.", "r²SCAN+rVV10 puts the filled d bands of Au too high, so any transitions from them begin too low, in a true metal by some tenths of an eV.", "The lowest plasmon is taken as the first energy at which ε₁ rises through zero with an ε₂ under 2, or under 5 if that zero is sharp. The strongest peak of energy loss can lie far higher. Over 8 eV ε₁ often grazes zero, so the plasmon can be many eV wide, and another zero could have counted. Its energy hasn't been tested against measurement."], "values": {"unscreened_plasma_energy_of_free_electrons_eV": 3.94, "least_unscreened_plasma_energy_over_polarisations_eV": 1.85, "polarisation_of_plasmon_and_onset": "in the direction in which the crystal conducts best", "lowest_plasmon_eV": 11.02, "interband_onset_eV": null, "reflectance_percent": {"450 nm": 48, "550 nm": 52, "633 nm": 57, "650 nm": 58}, "permittivity_at_633_nm": {"ε1": -4.3, "ε2": 16}, "interband_ε2": {"0.5 eV": 47, "0.75 eV": 37, "1 eV": 27, "1.25 eV": 23, "1.5 eV": 20, "2 eV": 15, "3 eV": 9.3, "5 eV": 6.3}, "plasmonic_quality_−ε1/ε2_at_633_nm": 0.27, "colour_CIELAB": {"L*": 78, "a*": 3, "b*": 5, "C*": 6}, "sunlight_absorbed_by_an_opaque_piece_percent": 42, "daylight_through_a_10_nm_film_percent": 33, "width_of_hyperbolic_range_eV": 0.0, "absorption_of_a_small_sphere_in_water_um2_per_um3": {"400 to 700 nm": 22, "700 to 1350 nm": 5.6}, "mean_interband_ε2_from_800_to_2500_nm": 30}, "structure": {"cell": {"a": 12.359, "b": 6.638, "c": 6.319, "beta": 91.85}, "sites": [["Ba", "4i", 0.2491, 0, 0.2506], ["Au", "4g", 0, 0.221, 0], ["Au", "4i", 0.1508, 0, 0.7541], ["Au", "4i", 0.3658, 0, 0.7747], ["Bi", "4h", 0, 0.2501, 0.5]], "relaxed_in": "r²SCAN+rVV10", "starting_structure": "a calculated one from the Alexandria database"}, "ground_state": {"method": "r²SCAN+rVV10", "program": "dft", "energy_above_hull_meV_per_atom": 74, "magnetic_order": "none"}, "notes_on_the_results": {"notes": ["The free electrons' plasma energy is 3.94 eV (5.0 along c, 4.2 along b and 1.9 perpendicular to the bc plane). The plasmon is given for light polarised in the direction in which the crystal conducts best. That polarisation's ε₁ first rises through zero at 3.81 eV, but with an ε₂ of 7.1 that is too damped to count as a plasmon. The lowest zero that is sharp, or has little loss, is the plasmon at 11.02 eV.", "For light polarised in the direction in which the crystal conducts best, the ε₂ of the transitions between bands is already over 1 at 0.3 eV, the lowest energy that is looked at, so no onset is given. A clear window, in which it stays under 1 just above the plasmon, is looked for only where the plasmon lies under 5 eV.", "At 633 nm, by axis, ε is −9.1 + 13i along b, −4.2 + 14i at 20° from c and 0.47 + 21i at 22° from a. Depending on the polarisation, the reflectance runs from 53 to 64%, a contrast of 11 points.", "The absorption of a small sphere of it in water has no strong, clear peak between 0.5 and 5 eV, but rises to 73 μm² per μm³ by 5 eV. The sphere's plasmon needs ε₁ near −3.5 and a small ε₂.", "From 0.3 eV, the lowest energy that is looked at, to 2.03 eV, ε₁ is negative for one polarisation and positive for another, and that is the widest of several such stretches. But to count as hyperbolic it has to be larger in size than ε₂ in both, and no such range is 0.05 eV wide. Within that stretch it comes nearest at 1.52 eV, where ε is −13 + 21i along b and 11 + 22i along a."]}, "run_times": {"this_property": ["r²SCAN+rVV10 single point with independent-particle optics (10 atoms, 256 k-points, 166 bands, k·p interpolation between the k-points): 65 s on 16 vCPUs (AMD EPYC)."]}}